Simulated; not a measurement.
{"formula": "Cs2CuMnBr6", "space_group": "P4/nmm", "property": "Bader charges", "method": {"name": "r²SCAN+U+rVV10 (U = 1.7 eV on Mn), with Bader's analysis of the density", "program": "our DFT code", "known_error": "In our tests on over 100 crystals, our DFT code's and VASP's mean charges of an element differed by 0.01 e in the median, and by about 0.3 e at most, in perchlorates, where our DFT code's match a calculation with all the electrons."}, "notes": ["Sites are numbered by element in the order of the structure's list, and are given only where an element's atoms differ by 0.05 e or more.", "A Bader charge is not an oxidation state: in a salt it's usually smaller, and in an alloy it also counts how the atoms share the space.", "Our own script averages the atoms' charges, and gives any maximum of the density on a bond between two like atoms of a non-metal or metalloid to those atoms.", "The remaining notes are on the crystal's structure and ground state.", "r²SCAN binds monovalent Cu in halides too weakly against divalent Cu and the metal, by 0.3 to 0.5 eV for each Cu atom in our tests against measurement. So it makes the real CuCl, CuBr and CuI unstable, and halides with less Cu too stable.", "r²SCAN+U+rVV10 can choose the wrong magnetic order, or give one to a crystal that really has none."], "caution": "The crystal's structure or ground state is in some doubt; see the notes after the results.", "values": {"mean_charges_e": {"Cs": 0.85, "Cu": 0.82, "Mn": 1.36, "Br": -0.65}, "charges_of_unlike_sites_e": {"Br1": -0.68, "Br2": -0.68, "Br3": -0.63}, "mean_basin_volumes_Å3": {"Cs": 35.8, "Cu": 12.4, "Mn": 12.1, "Br": 33.9}}, "structure": {"origin_choice": 2, "cell": {"a": 7.369, "c": 11.035}, "sites": [["Cs", "2a", 0.75, 0.25, 0], ["Cs", "2b", 0.75, 0.25, 0.5], ["Cu", "2c", 0.25, 0.25, 0.2487], ["Mn", "2c", 0.25, 0.25, 0.7503], ["Br", "2c", 0.25, 0.25, 0.5213], ["Br", "2c", 0.25, 0.25, 0.9793], ["Br", "8j", 0.013, 0.013, 0.2499]], "relaxed_in": "r²SCAN+U+rVV10 (U = 1.7 eV on Mn)", "starting_structure": "a calculated one from the Alexandria database"}, "ground_state": {"method": "r²SCAN+U+rVV10", "program": "our DFT code", "energy_above_hull_meV_per_atom": 21, "magnetic_order": "ferrimagnetic"}, "notes_on_the_results": {"notes": ["The remaining notes are on the crystal's structure and ground state.", "The crystal's structure is within 0.1 Å of space group I4/mmm.", "The crystal's relaxation began in space group I4/mmm with 10 atoms in the primitive cell, and didn't keep that symmetry.", "The gap depends on the magnetic order: on the k-points of the final runs in r²SCAN+U+rVV10, an order with opposed spins at +9.1 meV per Mn has a gap about 0.5 eV wider than the given order's.", "The crystal has moments on Cu, which has no U, and in our tests on such compounds so narrow a gap in r²SCAN+U+rVV10 was typically a seventh of HSE06's."]}, "run_times": {"this_property": ["Our DFT code, r²SCAN+U+rVV10 single point with Bader charges (40 atoms, 96 k-points, spin-polarised): 7.3 min on 16 vCPUs (Intel Xeon)."]}}